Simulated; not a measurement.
{"formula": "NaWO2(PO4)", "space_group": "P2_1/c", "property": "relaxed structure and formation energy", "method": {"name": "r²SCAN", "program": "dft", "known_error": "On oxides and halides in our tests, it missed measured formation enthalpies by 0.07 eV per atom and volumes by 1% on average. Its competing phases and elements may have used any of our builds. Put on one zero, their energies agreed within 0.13 meV per atom in nine of ten, but about one magnetic run in fifty ended in another state."}, "notes": ["A learned potential took the relaxation's first steps, and DFT finished it. No distortion of lower symmetry was looked for, except any that an order of spins or orbitals brings, so the crystal may be unstable against one.", "The values with spin–orbit coupling rest on a further run, with no atom moved. All the others leave it out.", "The hull is built from a list of measured and predicted phases of these elements, in the same method. Most of those were relaxed by a learned potential and then loosely by DFT, which in a few left the potential's cell as it was.", "In our tests the cohesive energies of 22 transition metals missed by 0.4 eV per atom on average, and a compound carries its elements' errors in proportion.", "A label such as Na1 counts that element's sites, in the structure's order.", "The formation energy is relative to bcc Na, bcc W, black P (measured enthalpies usually start from red P or else from white P, which lies higher) and O₂ molecules.", "Our list of phases has no other structure of this formula, so none was compared.", "In a wide-gap oxide of Ti, V, Nb, Ta, Mo or W, the gap in r²SCAN is typically 0 to 15% below the measured edge of absorption, by our tests."], "values": {"formation_energy_eV_per_atom": -2.379, "energy_above_hull_meV_per_atom": 0, "cohesive_energy_eV_per_atom": 5.65, "band_gap_eV": 3.91, "gap_is_direct": false, "least_direct_gap_eV": 3.96, "density_g_per_cm3": 4.84, "volume_Å3_per_atom": 12.72, "magnetic_order": "none", "formation_energy_with_spin_orbit_eV_per_atom": -2.372, "band_gap_with_spin_orbit_eV": 3.86, "least_direct_gap_with_spin_orbit_eV": 3.92, "dimensions_of_bonding": 3, "is_polar": false, "nearest_neighbours_Å": {"P–O": 1.52, "W–O": 1.72, "Na–O": 2.32}, "neighbours": {"Na1": "7 O at 2.39 to 2.76 Å [1 more O at 3.19 Å]", "Na2": "6 O at 2.32 to 2.72 Å [2 more O at 3.24 to 3.28 Å]", "W1": "6 O at 1.72 to 2.16 Å [WO₆ octahedron, uneven bonds, angles 73 to 104°]", "W2": "6 O (2 at 1.74 and 4 at 1.97 to 2.13 Å, the nearest two 105° apart) [WO₆ octahedron, uneven bonds, angles 73 to 105°]", "P1 and P2": "4 O at 1.52 to 1.55 Å", "O1 and O6": "1 W at 1.74 to 1.75 Å and 2 Na at 2.33 to 2.53 Å", "O2, O8 and O10": "1 P at 1.54 to 1.55 Å and 1 W at 1.95 to 1.99 Å (P–O–W 134 to 141°)", "O3": "1 W at 1.72 Å and 1 Na at 2.39 Å", "O4, O7 and O12": "1 P at 1.52 to 1.55 Å, 1 W at 2.00 to 2.15 Å (P–O–W 129 to 141°) and 1 Na at 2.50 to 2.76 Å", "O5": "1 P at 1.53 Å, 1 W at 2.16 Å (P–O–W 138°) and 2 Na at 2.61 and 2.72 Å", "O9": "1 P at 1.52 Å, 1 W at 2.13 Å and 1 Na at 2.38 Å", "O11": "1 W at 1.74 Å and 2 Na at 2.32 and 2.67 Å"}, "shortest_distances_of_other_pairs_Å": {"Na–Na": 3.4, "Na–W": 3.57}, "lowest_mixture_of_other_formulas": [{"formula": "NaPO3", "space_group": "P-1", "share_of_atoms": 0.556, "formation_energy_eV_per_atom": -2.407, "structure_is_from": "the Materials Project"}, {"formula": "WO3", "space_group": "Pbcn", "share_of_atoms": 0.444, "formation_energy_eV_per_atom": -2.313, "structure_is_from": "the Materials Project"}], "energy_above_that_mixture_meV_per_atom": -14}, "measured": ["Measured: volume 12.79 Å³/atom (diffraction)."], "structure": {"cell": {"a": 6.352, "b": 11.953, "c": 13.501, "beta": 116.64}, "sites": [["Na", "4e", 0.0759, 0.2075, 0.1197], ["Na", "4e", 0.3858, 0.6808, 0.8512], ["W", "4e", 0.142, 0.1027, 0.8869], ["W", "4e", 0.384, 0.605, 0.1314], ["P", "4e", 0.1849, 0.1133, 0.4359], ["P", "4e", 0.3656, 0.5415, 0.6227], ["O", "4e", 0.0208, 0.1672, 0.757], ["O", "4e", 0.0746, 0.5772, 0.1267], ["O", "4e", 0.0974, 0.5381, 0.3577], ["O", "4e", 0.147, 0.6174, 0.5904], ["O", "4e", 0.2078, 0.2369, 0.4687], ["O", "4e", 0.2768, 0.6784, 0.0073], ["O", "4e", 0.295, 0.0699, 0.0619], ["O", "4e", 0.294, 0.0891, 0.3565], ["O", "4e", 0.3172, 0.0487, 0.543], ["O", "4e", 0.4698, 0.1073, 0.9132], ["O", "4e", 0.4709, 0.7074, 0.2332], ["O", "4e", 0.4866, 0.5245, 0.7476]], "relaxed_in": "r²SCAN", "before_relaxation": {"source": "a calculated one from the Materials Project", "space_group": "P2_1/c", "cell": {"a": 6.453, "b": 12.163, "c": 13.733, "beta": 116.87}, "sites": [["Na", "4e", 0.0685, 0.2079, 0.122], ["Na", "4e", 0.3875, 0.6823, 0.8478], ["W", "4e", 0.1419, 0.103, 0.8884], ["W", "4e", 0.3846, 0.6029, 0.1302], ["P", "4e", 0.1837, 0.1144, 0.4373], ["P", "4e", 0.3659, 0.5405, 0.6228], ["O", "4e", 0.0164, 0.1689, 0.7578], ["O", "4e", 0.0751, 0.5819, 0.1283], ["O", "4e", 0.0952, 0.5384, 0.3573], ["O", "4e", 0.1495, 0.6164, 0.5903], ["O", "4e", 0.2118, 0.2374, 0.469], ["O", "4e", 0.2737, 0.676, 0.0044], ["O", "4e", 0.296, 0.0698, 0.0615], ["O", "4e", 0.2972, 0.0851, 0.3621], ["O", "4e", 0.3058, 0.0517, 0.5455], ["O", "4e", 0.4688, 0.1058, 0.9109], ["O", "4e", 0.48, 0.7065, 0.2325], ["O", "4e", 0.4832, 0.5227, 0.7469]]}}, "notes_on_the_results": {"notes": ["Through its 7 O, Na1 shares a face with 1 W, edges with 2 Na, and corners with 4 W and 3 P. Through its 6 O, Na2 shares edges with 2 Na, 1 W and 1 P, and corners with 4 W and 1 P. Through its 6 O, W1 shares a face with 1 Na, and corners with 4 Na and 4 P. Through its 6 O, W2 shares an edge with 1 Na, and corners with 4 Na and 4 P. Through its 4 O, P1 shares an edge with 1 Na, and corners with 1 Na and 4 W. Through its 4 O, P2 shares corners with 3 Na and 4 W.", "The relaxed crystal is itself among the listed phases, one from the Materials Project, and the Materials Project or the COD lists a sample in its space group.", "No moments survive from a start with parallel spins.", "The band gap is indirect, from Γ to the zone-boundary point k = (0.5, 0, 0). The least direct gap lies at a point near k = (0.25, 0, −0.29). Here k is in the reciprocal axes of the conventional cell."]}, "run_times": {"relaxation_and_ground_state": ["The learned potential PET-MAD, first guess at the structure, which DFT may not use (72 atoms): 29 s on 4 vCPUs (Intel Xeon).", "r²SCAN single point, 3 runs (72 atoms): from 7 s (12 k-points) to 21 s (12 k-points, spin-polarised) on 16 vCPUs, summing to 44 s.", "r²SCAN relaxation (72 atoms, 12 k-points, 7 steps): 19 s on 16 vCPUs (AMD EPYC).", "r²SCAN single point with band energies, 2 runs (72 atoms, 12 k-points): 19 s (bands at 31 k-points) and 28 s (bands at 63 k-points) on 16 vCPUs (AMD EPYC).", "r²SCAN+SOC single point with band energies (72 atoms, 12 k-points, bands at 13 k-points): 2.1 min on 16 vCPUs (Intel Xeon).", "Together these used 64 vCPU-minutes."]}}